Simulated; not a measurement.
{"formula": "ZrIr4Si2", "space_group": "Pnma", "property": "Mössbauer parameters", "of": {"nucleus": "193Ir"}, "method": {"name": "r²SCAN", "program": "dft", "known_error": "These runs use's own PAW data, which differ from the ground state's."}, "notes": ["Spin–orbit coupling is left out, which can move the gradients at and beside Ir. In our tests it moved some heavy elements' by next to nothing, and Bi's in Bi₂Se₃ by over half."], "values": {"sites": {"Ir1": {"isomer_shift_mm_per_s": -0.49, "quadrupole_splitting_mm_per_s": -1.34, "Vzz_1e21_V_per_m2": -8.7, "asymmetry": 0.04, "Vzz_axis": "at 90° to its shortest bond (to Si)"}, "Ir2": {"isomer_shift_mm_per_s": 0.07, "quadrupole_splitting_mm_per_s": -1.13, "Vzz_1e21_V_per_m2": -7.31, "asymmetry": 0.01, "Vzz_axis": "at 79° to its shortest bond (to Si)"}, "Ir3": {"isomer_shift_mm_per_s": -0.45, "quadrupole_splitting_mm_per_s": 0.64, "Vzz_1e21_V_per_m2": 4.15, "asymmetry": 0.1, "Vzz_axis": "at 25° to its shortest bond (to Si)"}, "Ir4": {"isomer_shift_mm_per_s": -0.04, "quadrupole_splitting_mm_per_s": -1.29, "Vzz_1e21_V_per_m2": -8.17, "asymmetry": 0.38, "Vzz_axis": "towards a neighbouring Si"}}, "mean_isomer_shift_mm_per_s": -0.23}, "structure": {"cell": {"a": 11.515, "b": 4.01, "c": 8.816}, "sites": [["Zr", "4c", 0.1751, 0.25, 0.1432], ["Ir", "4c", 0.1644, 0.25, 0.4914], ["Ir", "4c", 0.2266, 0.25, 0.8035], ["Ir", "4c", 0.443, 0.25, 0.1688], ["Ir", "4c", 0.5001, 0.25, 0.6127], ["Si", "4c", 0.3632, 0.25, 0.4157], ["Si", "4c", 0.4316, 0.25, 0.8771]], "relaxed_in": "r²SCAN", "starting_structure": "a guess, made by putting other elements into another crystal's structure, and relaxing or resizing it with learned potentials"}, "ground_state": {"method": "r²SCAN", "program": "dft", "energy_above_hull_meV_per_atom": 22, "magnetic_order": "none"}, "notes_on_the_results": {"notes": ["The parameters are for atoms at rest. Velocities are for the γ ray of 73 keV. The splitting has the sign of eQVzz, for the ground level's tabulated quadrupole moment Q of +751 mb (Stone, IAEA, INDC(NDS)-0833, 2021). A site's number counts its element's sites in the structure's order.", "By Löwdin's projections in the DFT code, Ir1's d orbitals hold 8.06 electrons, and dxy + dx²−y² − (dxz + dyz)/2 − dz² is −0.11, with z along the axis of Vzz; Ir2's d orbitals hold 8.08 electrons, and dxy + dx²−y² − (dxz + dyz)/2 − dz² is −0.11, with z along the axis of Vzz; Ir4's d orbitals hold 8.09 electrons, and dxy + dx²−y² − (dxz + dyz)/2 − dz² is +0.05, with z along the axis of Vzz. These counts move charge from anions to cations, so they compare only between sites with like neighbours, and to about 0.03 electron. A positive imbalance makes Vzz more positive, but uneven p orbitals, which aren't counted, often outweigh it.", "The isomer shift is against Ir metal, from the density at the nucleus by a straight line that is fitted to the measured shifts of 7 sites. So few sites make the known error itself unsure, and five of them are complex ions, which we calculated in salts of our own choice."]}, "run_times": {"this_property": ["r²SCAN single point with electric field gradients (28 atoms, 264 k-points): 4.6 min on 4 vCPUs (Intel Xeon).", "r²SCAN single point with electric field gradients on a coarser k-mesh as a check (28 atoms, 120 k-points): 2.8 min on 4 vCPUs (Intel Xeon).", "r²SCAN single point (28 atoms, 216 k-points): 69 s on 16 vCPUs (Intel Xeon).", "Together these used 48 vCPU-minutes."]}}